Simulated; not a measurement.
{"formula": "La8MgAl2", "space_group": "Immm", "property": "relaxed structure and formation energy", "method": {"name": "r²SCAN", "program": "dft", "known_error": "On alloys and other crystals with few anions or none in our tests, it missed measured formation enthalpies by 0.05 eV per atom and volumes by 1.5% on average. Its competing phases and elements may have used any of our builds. Put on one zero, their energies agreed within 0.13 meV per atom in nine of ten, but about one magnetic run in fifty ended in another state."}, "notes": ["A learned potential took the relaxation's first steps, and DFT finished it. No distortion of lower symmetry was looked for, except any that an order of spins or orbitals brings, so the crystal may be unstable against one.", "The hull is built from a list of measured and predicted phases of these elements, in the same method. Most of those were relaxed by a learned potential and then loosely by DFT, which in a few left the potential's cell as it was.", "The states at the Fermi level are averaged over about 0.1 eV.", "A label such as La1 counts that element's sites, in the structure's order.", "The formation energy is relative to double hcp La, hcp Mg and fcc Al.", "Our list of phases has no other structure of this formula, so none was compared."], "values": {"formation_energy_eV_per_atom": -0.147, "energy_above_hull_meV_per_atom": 66, "cohesive_energy_eV_per_atom": 3.81, "band_gap_eV": 0.0, "states_at_fermi_level_per_eV_per_atom": 1.27, "unenhanced_sommerfeld_coefficient_mJ_per_K2_per_mol_of_atoms": 2.99, "density_g_per_cm3": 5.57, "volume_Å3_per_atom": 32.25, "magnetic_order": "none", "dimensions_of_bonding": 3, "is_polar": false, "nearest_neighbours_Å": {"La–La": 2.95, "La–Al": 3.3, "La–Mg": 3.47}, "neighbours": {"La1": "7 La (1 at 2.95, 4 at 3.54 and 2 at 3.84 Å), 2 Al at 3.37 Å and 2 Mg at 3.97 Å", "La2": "2 Al at 3.42 Å, 8 La (2 at 3.50, 4 at 3.62 and 2 at 3.84 Å) and 2 Mg at 3.51 Å [distorted cuboctahedron]", "La3": "3 Al (2 at 3.30 and 1 at 3.39 Å), 1 Mg at 3.47 Å and 8 La at 3.50 to 3.93 Å", "Mg": "12 La (4 at 3.47, 4 at 3.51 and 4 at 3.97 Å) [cuboctahedron]", "Al": "10 La at 3.30 to 3.42 Å"}, "lowest_mixture_of_other_formulas": [{"formula": "La3Al", "space_group": "P6_3/mmc", "share_of_atoms": 0.727, "formation_energy_eV_per_atom": -0.259, "structure_is_from": "the Materials Project"}, {"formula": "La4Mg", "space_group": "I4/mmm", "share_of_atoms": 0.151, "formation_energy_eV_per_atom": -0.065, "structure_is_from": "the Materials Project"}, {"formula": "LaMg", "space_group": "Pm-3m", "share_of_atoms": 0.121, "formation_energy_eV_per_atom": -0.125, "structure_is_from": "the Materials Project"}], "energy_above_that_mixture_meV_per_atom": 66}, "structure": {"cell": {"a": 5.164, "b": 8.971, "c": 15.316}, "sites": [["La", "4g", 0, 0.3358, 0], ["La", "4i", 0, 0, 0.155], ["La", "8l", 0, 0.2176, 0.3449], ["Mg", "2b", 0, 0.5, 0.5], ["Al", "4j", 0.5, 0, 0.3018]], "relaxed_in": "r²SCAN", "before_relaxation": {"source": "a calculated one from the Alexandria database", "space_group": "Immm", "cell": {"a": 5.188, "b": 9.038, "c": 15.067}, "sites": [["La", "4g", 0, 0.3347, 0], ["La", "4i", 0, 0, 0.1526], ["La", "8l", 0, 0.2155, 0.3432], ["Mg", "2b", 0, 0.5, 0.5], ["Al", "4j", 0.5, 0, 0.3001]]}}, "notes_on_the_results": {"notes": ["No lower state came from starting with parallel or opposed spins."]}, "run_times": {"relaxation_and_ground_state": ["The learned potential PET-MAD, first guess at the structure, which DFT may not use (11 atoms): 15 s on 4 vCPUs (AMD EPYC).", "r²SCAN single point, 14 runs (11 atoms): from 16 s (96 k-points, light settings) to 72 s (96 k-points, spin-polarised, light settings) on 4 vCPUs, summing to 10 min.", "r²SCAN single point, 3 runs (spin-polarised, light settings): from 15 s (11 atoms, 96 k-points) to 24 s (22 atoms, 48 k-points) on 16 vCPUs (AMD EPYC), summing to 62 s.", "r²SCAN relaxation (11 atoms, 128 k-points, 7 steps): 15 s on 16 vCPUs (AMD EPYC).", "r²SCAN single point with band energies (11 atoms, 135 k-points, bands at 116 k-points): 24 s on 16 vCPUs (AMD EPYC).", "Together these used 68 vCPU-minutes."]}}